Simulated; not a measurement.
{"formula": "MgHgSi2P4", "space_group": "I-4", "property": "point defect", "of": {"defect": "Si vacancy", "site": ["Si", "2d", 0, 0.5, 0.75]}, "method": {"name": "HSE06 supercell at one k-point, with the atoms held where r²SCAN left them after a search in PBEsol, and corrected for its size", "program": "VASP 6.6.1, with our DFT code for the band gap and the permittivities, and pydefect 0.10.1 for the correction"}, "notes": ["The remaining notes are on the crystal's structure and ground state.", "The gap in r²SCAN is typically 20 to 30% too narrow, by our tests."], "caution": "Some of these results are doubtful; see the notes after them.", "structure": {"cell": {"a": 5.675, "c": 10.427}, "sites": [["Mg", "2a", 0, 0, 0], ["Hg", "2c", 0, 0.5, 0.25], ["Si", "2b", 0, 0, 0.5], ["Si", "2d", 0, 0.5, 0.75], ["P", "8g", 0.2064, 0.7467, 0.6231]], "relaxed_in": "r²SCAN", "starting_structure": "a calculated one from the Open Quantum Materials Database"}, "values": {"host_band_gap_eV": 2.2, "stable_charges": [2, 0, -1, -2, -4], "further_charges_may_be_stable": true, "transition_levels": [{"charges": "+2/0", "above_valence_band_eV": 0.89, "below_conduction_band_eV": 1.31}, {"charges": "0/-1", "above_valence_band_eV": 1.71, "below_conduction_band_eV": 0.49}, {"charges": "-1/-2", "above_valence_band_eV": 1.94, "below_conduction_band_eV": 0.25}, {"charges": "-2/-4", "above_valence_band_eV": 2.11, "below_conduction_band_eV": 0.09}]}, "ground_state": {"method": "r²SCAN", "program": "our DFT code", "energy_above_hull_meV_per_atom": 0, "magnetic_order": "none"}, "notes_on_the_results": {"notes": ["Charges from +4 to −4 were calculated, in a supercell of 48 atoms whose images lie 10.4 Å apart. There, at one mean-value k-point, away from Γ, VASP relaxed 54 defect structures with PBEsol, and then, with r²SCAN, the best at each charge that the defect held. A relaxation stops, often at its first step in the second functional, once it is predicted to gain under 4 meV more in the first or 8 meV in the second, and that gain is counted. One that runs out of steps may have up to 50 meV left. The size correction (after Kumagai and Oba) uses a static permittivity of 12.2 to 13.0 by axis. Of two sites it is on the one that is lowest at a charge of −4, by 0.06 eV in PBEsol. Its other charges were started only there, and on another site its levels may differ.", "VASP then ran HSE06 on nine of the defect's structures and on the perfect cell, with the atoms held. Those are the states that were stable in r²SCAN or might become so, and the hybrid hasn't tested any other charge. The valence-band top is the perfect cell's highest level, moved by r²SCAN's step from its k-point to the true top, and the gap of 2.2 eV is HSE06's by our DFT code. These values leave out spin–orbit coupling, which hardly changes the ground state's gap.", "As the Fermi level rises through the gap, the defect's charge goes from +2 to 0, then −1, then −2, then −4. (+2/0) lies 0.89 eV above the valence-band top and 1.31 eV below the conduction-band bottom. It takes more than one electron at once, but there the charge +1 lies 0.04 eV higher, so near that a negative U isn't shown. (0/−1) lies 1.71 eV above the valence-band top and 0.49 eV below the conduction-band bottom. (−1/−2) lies 1.94 eV above the valence-band top and 0.25 eV below the conduction-band bottom. (−2/−4) lies 2.11 eV above the valence-band top and 0.09 eV below the conduction-band bottom. It takes more than one electron at once (negative U), and there the charge −3 lies 0.20 eV higher.", "Counting from the valence-band top, the study from r²SCAN's energies, in the same gap, has (+2/0) at 0.79 eV; (0/−1) at 1.64 eV; (−1/−2) at 1.93 eV; (−2/−4) at 2.07 eV.", "At a charge of −4, its 4 nearest P (at first 2.25 Å away) move about 0.15 Å inwards. At a charge of −2, one P atom nearby moves 2.3 Å, into the empty site, and then has 3 P at 2.24 Å. At a charge of −1, with one unpaired electron and 62% of the atoms' spin on one Si, one Hg and one P, one P atom nearby moves 2.3 Å, into the empty site, and then has 3 P at 2.23 Å. At a charge of 0, one P atom nearby moves 2.3 Å, into the empty site, and then has 3 P at 2.22 Å. At a charge of +2, one P atom nearby moves 2.2 Å, into the empty site, and then has 3 P at 2.23 Å.", "At a charge of −2 or above, the vacancy's holes can bond the anions around it in many ways. So further starting structures brought those anions together, or moved one towards the empty site. The most promising new structures, if any, were also relaxed in r²SCAN, and count where it finds them clearly lower. A still lower one isn't ruled out. That near the conduction-band bottom, and at so high a charge, (−1/−2) and (−2/−4) may not lie in the gap at all, given the error of the correction for the cell's size.", "At a charge of −2, −1, 0 and +2 it has in effect become P on Si's site beside a vacancy of P. No barrier to that change was calculated, so a plain vacancy may persist, with other levels. Only the nearest neighbours are listed, so longer bonds may be left out.", "The charge −1 is stable by only 0.11 eV, which is within this method's error, so it may not be stable at all."], "on_the_method": {"known_error": "This sort of defect wasn't checked systematically, but donors' levels deeper than 0.1 eV were 0.3 eV from measured ones on average, and anion vacancies' 0.5 eV."}}, "run_times": {"this_property": ["Our DFT code, r²SCAN single point (8 atoms, 4×4×4 k-mesh): 7 s on 4 vCPUs (AMD EPYC).", "Our DFT code, HSE06 single point with band energies (8 atoms, 4×4×4 k-mesh, bands at 6 k-points): 59 s on 16 vCPUs (AMD EPYC).", "Our DFT code, r²SCAN single point with band energies (8 atoms, 5×5×5 k-mesh, bands at 4 k-points): 7 s on 4 vCPUs (AMD EPYC).", "Our DFT code, r²SCAN DFPT Γ-point phonons, permittivity and Born charges with their ground state (8 atoms, 5×5×5 k-mesh, further k-points of its own for the field's response): 32 s on 16 vCPUs (AMD EPYC).", "pydefect, finite-size charge corrections, 67 runs: 1 to 3 s each on 4 vCPUs (AMD EPYC), summing to 2.3 min.", "Its runs, timed or not, include those on the perfect crystal, and the semilocal search for the defect's structures."]}}